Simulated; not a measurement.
{"formula": "CaNpTcO6", "space_group": "P-31c", "property": "magnetic ground state among collinear orders", "method": {"name": "r²SCAN", "program": "dft", "known_error": "On compounds of Ce, Yb and the actinides in our tests, it told rightly whether a magnet has a net moment or is an antiferromagnet in 29 of 41, and gave moments to 30 of 43 that have no magnetic order."}, "notes": ["The moments are spins alone, and a site's is that within a sphere whose radius is about 0.4 of its atom's shortest bond. That holds only a third to three quarters of a 4d or 5d ion's spin.", "The values with spin–orbit coupling rest on a further run, with no atom moved and the spins started along c. All the others leave it out. A small change in an actinide's spin doesn't show that the coupling matters little.", "A partly filled 5f shell has several states in r²SCAN, and a calculation can end in one that is up to 0.1 eV per atom above the lowest, with another gap and another ranking of the magnetic orders.", "The moments on neptunium are the spins alone, without the orbital moment, which opposes the spin and is usually as large or larger. The real moments on neptunium, and their order, may be quite different, or they may vanish.", "r²SCAN puts the filled 5f levels of neptunium too high and the empty ones too low, so the real gap may be much wider than r²SCAN's, as it was by 1.5 to 2 eV in our tests of three dioxides.", "With spin–orbit coupling a gap in r²SCAN is usually too narrow, so it needn't be nearer the real one than the gap without."], "caution": "Some of these results are doubtful; see the notes after them.", "values": {"magnetic_order": "ferromagnetic", "kind_of_order_is_decided_in_this_method": false, "net_moment_μB_per_formula_unit": 4.0, "magnetisation_T": 0.37, "site_moments_μB": {"Np": 1.29, "Tc": 1.55}, "with_spin_orbit": {"sizes_of_spin_moments_μB": {"Np": 1.18, "Tc": 1.56}, "net_spin_moment_μB_per_formula_unit": 3.92}, "without_it_on_the_same_k_points": {"sizes_of_spin_moments_μB": {"Np": 1.29, "Tc": 1.55}, "net_spin_moment_μB_per_formula_unit": 4.0}, "list_of_orders": [{"order": "parallel spins", "energy_meV_per_magnetic_atom": 0}, {"order": "spins opposed in none of the Np–Tc pairs at 3.11 Å, half at 4.94 Å and none at 6.23 Å", "energy_meV_per_magnetic_atom": 0.1}, {"order": "spins opposed in none of the Np–Tc pairs at 3.11 Å, all at 4.94 Å and none at 6.23 Å", "energy_meV_per_magnetic_atom": 0.1}, {"order": "spins opposed in 1/3 of the Np–Tc pairs at 3.11 Å, none at 4.94 Å and 2/3 at 6.23 Å", "energy_meV_per_magnetic_atom": 21}, {"order": "spins opposed in all of the Np–Tc pairs at 3.11 Å, none at 4.94 Å and all at 6.23 Å (0.8 μB on Np)", "energy_meV_per_magnetic_atom": 77}, {"order": "Np opposed to Tc (spins opposed in all of the Np–Tc pairs at 3.11 Å, all at 4.94 Å and all at 6.23 Å) (0.8 μB on Np)", "energy_meV_per_magnetic_atom": 77}]}, "structure": {"cell": {"a": 5.392, "c": 9.884}, "sites": [["Ca", "2b", 0, 0, 0], ["Np", "2c", "1/3", "2/3", 0.25], ["Tc", "2d", "2/3", "1/3", 0.25], ["O", "12i", 0.0107, 0.3628, 0.6413]], "relaxed_in": "r²SCAN", "starting_structure": "a calculated one from the Alexandria database"}, "ground_state": {"method": "r²SCAN", "program": "dft", "energy_above_hull_meV_per_atom": 38}, "notes_on_the_results": {"notes": ["By their coarse meshes of k-points, the list's energies can be several meV off.", "The magnetic order is undecided, since the lowest states are too close to rank with confidence. One of them has opposed spins and no net moment, and the values are for another.", "This is the lowest state found from 16 collinear starts. The list's distances and energies, per Np or Tc atom, are from rougher runs with fewer k-points, on the structure relaxed from parallel spins. The gap depends on the order: in r²SCAN and on the same k-points, another state, with opposed spins and no net moment, has a gap that is 0.15 eV wider. The list leaves out further states, from +21 up."]}}